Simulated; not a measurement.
{"formula": "Y4SnBiSe2", "space_group": "P2/m", "property": "plasma frequency and Fermi velocity", "method": {"name": "r²SCAN+rVV10", "program": "The DFT code and BoltzTraP2 26.3.1", "known_error": "In our tests on 28 metals, its plasma frequencies missed the measured ones by 13% in the median and were mostly too high, most of all in the magnets Fe and FeSn, at 1.7 and 2.6 times the measured."}, "notes": ["BoltzTraP2 interpolated the bands from 732 irreducible k-points. The sums over the Fermi surface are at 300 K, without spin–orbit coupling. The plasma frequency is Drude's, unscreened. All electrons are taken to have one mean free path λ, which isn't calculated. Correlations that make electrons heavier are left out."], "values": {"plasma_frequency_eV": 3.55, "rms_fermi_velocity_1e5_m_per_s": 7.14, "resistivity_times_mean_free_path_1e-16_ohm_m2": 28.0, "lowest_plasma_frequency_eV": 3.5, "highest_plasma_frequency_eV": 3.62, "resistivity_times_mean_free_path_along_best_axis_1e-16_ohm_m2": 26.8, "resistivity_times_mean_free_path_along_worst_axis_1e-16_ohm_m2": 28.9}, "structure": {"cell": {"a": 7.339, "b": 4.253, "c": 7.4, "beta": 109.61}, "sites": [["Y", "2m", 0.2591, 0, 0.7598], ["Y", "2n", 0.2566, 0.5, 0.2469], ["Sn", "1a", 0, 0, 0], ["Bi", "1f", 0, 0.5, 0.5], ["Se", "1e", 0.5, 0.5, 0], ["Se", "1g", 0.5, 0, 0.5]], "relaxed_in": "r²SCAN+rVV10", "starting_structure": "a calculated one from the Alexandria database"}, "ground_state": {"method": "r²SCAN+rVV10", "program": "dft", "energy_above_hull_meV_per_atom": 36, "magnetic_order": "none"}, "notes_on_the_results": {"notes": ["The plasma frequency is 3.62 eV along b, 3.52 at 6° from a and 3.50 at 6° from the normal to the ab plane, with a root mean square of 3.55. On their own k-mesh, these sums have 0.26 states per eV and atom at the Fermi level.", "The resistivity times λ is 26.8 × 10⁻¹⁶ Ω m² along b, 28.4 at 19° from the normal to the ab plane and 28.9 at 19° from a, with a harmonic mean of 28.0."]}, "run_times": {"this_property": ["r²SCAN+rVV10 single point with band energies, 5 runs (8 atoms, 224 k-points): from 8 s (bands at 275 k-points) to 27 s (bands at 732 k-points) on 16 vCPUs, summing to 73 s.", "BoltzTraP2, band interpolation and Boltzmann transport, 3 runs (8 atoms, 3 bands): from 3 s (100 irreducible k-points) to 5 s (732 irreducible k-points) on 4 vCPUs (AMD EPYC), summing to 12 s.", "Together these used 20 vCPU-minutes."]}}